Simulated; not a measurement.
{"formula": "NaErP2S6", "space_group": "P-1", "property": "electronic permittivity and Born charges", "method": {"name": "HSE06 perturbation theory, with the ions held, on the structure from r²SCAN", "program": "our DFT code", "known_error": "In our tests of HSE06 on 19 crystals without moments, the electronic permittivity was typically 2% from the measured one, and at worst 35% too low, but no tested crystal had 4f in the core."}, "notes": ["The indices and the reflectance, at normal incidence, hold well below the gap and above the vibrations, and the polarisability is by Clausius and Mossotti's relation. A single permittivity is a mean over directions, and the single index and the reflectance follow from the mean electronic permittivity. The principal indices are listed lowest first, and the birefringence is their spread.", "Tensors have x along a and y in the plane of a and b, and a Born tensor is that of the atom at its site's listed position, with a row for each direction of the field. An element's sites are numbered in the structure's order.", "The structure's stability wasn't tested in HSE06.", "The remaining notes are on the crystal's structure and ground state.", "Er is calculated as trivalent, with its 4f electrons held in the core, so their moment and levels are left out. Its PAW file is pslibrary's, regenerated with an added f projector that was set by agreement with VASP.", "The gap in r²SCAN is usually too narrow, but the 4f levels that are left out, above all Pr's and Tb's, can really lie inside a wide gap, and make the real one narrower still."], "caution": "Some of these results are doubtful; see the notes after them.", "structure": {"cell": {"a": 6.901, "b": 7.11, "c": 9.154, "alpha": 86.94, "beta": 88.1, "gamma": 87.94}, "sites": [["Na", "2i", 0.032, 0.1039, 0.2235], ["Er", "2i", 0.4754, 0.6189, 0.2469], ["P", "2i", 0.1498, 0.5386, 0.5268], ["P", "2i", 0.4339, 0.8922, 0.9351], ["S", "2i", 0.1532, 0.5325, 0.7479], ["S", "2i", 0.1987, 0.7903, 0.4256], ["S", "2i", 0.2054, 0.7984, 0.0596], ["S", "2i", 0.3337, 0.3362, 0.4474], ["S", "2i", 0.3573, 0.3188, 0.0614], ["S", "2i", 0.3715, 0.0219, 0.7412]], "relaxed_in": "r²SCAN", "starting_structure": "a calculated one from the Materials Project"}, "values": {"electronic_permittivity": 4.74, "refractive_index": 2.18, "principal_refractive_indices": [2.104, 2.122, 2.3], "birefringence": 0.196, "reflectance_below_the_gap": 0.137, "electronic_polarisability_Å3_per_formula_unit": 29.7, "electronic_permittivity_tensor": [[4.49, 0, -0.04], [0, 4.71, -0.4], [-0.04, -0.4, 5.02]], "born_charges_e": [{"site": "Na", "mean": 1.33, "tensor": [[1.5, -0.17, -0.05], [-0.1, 1.32, 0.05], [0.03, 0.17, 1.17]]}, {"site": "Er", "mean": 3.41, "tensor": [[3.07, -0.23, -0.22], [0.22, 3.32, -0.33], [0.15, -0.77, 3.85]]}, {"site": "P1", "mean": 2.07, "tensor": [[2.09, 0.11, -0.03], [-0.08, 1.76, -0.41], [-0.25, -0.57, 2.36]]}, {"site": "P2", "mean": 2.05, "tensor": [[1.5, -0.1, -0.19], [-0.36, 2.47, -1.08], [-0.22, -0.6, 2.19]]}, {"site": "S1", "mean": -1.5, "tensor": [[-1.76, 0.26, -0.41], [0.29, -0.8, 0.04], [-0.4, 0.06, -1.93]]}, {"site": "S2", "mean": -1.5, "tensor": [[-1.44, -0.19, 0.58], [-0.1, -1.61, 0.63], [0.49, 0.64, -1.45]]}, {"site": "S3", "mean": -1.44, "tensor": [[-1.41, -0.02, 0.16], [-0.14, -1.42, 0.57], [0.09, 0.34, -1.48]]}, {"site": "S4", "mean": -1.45, "tensor": [[-1.66, 0.18, 0.22], [0.17, -1.11, 0.14], [0.18, 0.26, -1.58]]}, {"site": "S5", "mean": -1.55, "tensor": [[-1.01, 0.33, 0.11], [0.35, -2.15, -0.22], [0.11, -0.24, -1.48]]}, {"site": "S6", "mean": -1.44, "tensor": [[-0.88, -0.16, -0.16], [-0.26, -1.78, 0.61], [-0.18, 0.72, -1.64]]}]}, "ground_state": {"method": "r²SCAN", "program": "our DFT code", "energy_above_hull_meV_per_atom": 0, "magnetic_order_without_4f_moments": "none"}, "notes_on_the_results": {"notes": ["The field's k-mesh was a little too coarse. So HSE06's response is corrected by two thirds of the change that r²SCAN shows from that mesh to a converged one, since HSE06's electronic permittivity changed by about that share in our tests. Uncorrected, the mean electronic permittivity is 4.64."]}, "run_times": {"this_property": ["Our DFT code, HSE06 single point (20 atoms, 8 k-points): 72 s on 16 vCPUs (Intel Xeon).", "Our DFT code, HSE06 DFPT permittivity and Born charges with their ground state (20 atoms, 8 k-points): 18 min on 16 vCPUs (Intel Xeon).", "Our DFT code, r²SCAN DFPT permittivity and Born charges with their ground state (20 atoms, 8 k-points): 25 s on 16 vCPUs (AMD EPYC).", "Our DFT code, r²SCAN DFPT permittivity and Born charges with their ground state (20 atoms, 24 k-points, 192-point k-mesh for the field's response in a reduced basis): 90 s on one H100 GPU.", "Together these used 5.2 vCPU-hours and 90 s of an H100."]}}